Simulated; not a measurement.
{"formula": "Ti2NbTe6", "space_group": "C2/m", "property": "magnetic ground state among collinear orders", "method": {"name": "r²SCAN+rVV10", "program": "dft", "known_error": "On metals with no moment on V to Ni or in an f shell in our tests, it told rightly whether a magnet has a net moment or is an antiferromagnet in 4 of 7, gave moments to 7 of 18 that have no magnetic order, and made weak magnets' moments several times too large. Its competing phases and elements may have used any of our builds. Put on one zero, their energies agreed within 0.13 meV per atom in nine of ten, but about one magnetic run in fifty ended in another state."}, "notes": ["The moments are spins alone, and a site's is that within a sphere whose radius is about 0.4 of its atom's shortest bond.", "The values with spin–orbit coupling rest on a further run, with no atom moved and the spins started along c. All the others leave it out."], "caution": "Some of these results are doubtful; see the notes after them.", "structure": {"cell": {"a": 17.573, "b": 3.734, "c": 8.2, "beta": 110.37}, "sites": [["Ti", "4i", 0.3346, 0, 0.6698], ["Nb", "2a", 0, 0, 0], ["Te", "4i", 0.1687, 0, 0.0847], ["Te", "4i", 0.1669, 0, 0.5803], ["Te", "4i", 0.5005, 0, 0.7452]], "relaxed_in": "r²SCAN+rVV10", "starting_structure": "a calculated one from the Alexandria database"}, "values": {"magnetic_order": "antiferromagnetic", "kind_of_order_is_decided_in_this_method": false, "net_moment_μB_per_formula_unit": 0.0, "site_moments_μB": {"Ti": [0.1, -0.1], "Nb": [0.27, -0.27]}, "with_spin_orbit": {"sizes_of_spin_moments_μB": {"Nb": 0.29}}, "without_it_on_the_same_k_points": {"sizes_of_spin_moments_μB": {"Nb": 0.29}}}, "ground_state": {"method": "r²SCAN+rVV10", "program": "dft", "energy_above_hull_meV_per_atom": 27}, "notes_on_the_results": {"notes": ["The magnetic order is undecided, since the lowest states are too close to rank with confidence. The values are for one of them. Spins are parallel out to 8.20 Å, and opposed in all of the Nb–Nb pairs at 8.98 Å and in none at 9.01 Å. The spins form alternating (100) layers, 8.2 Å apart. Only some starts reach its moments, and DFT often gives such a metal moments that the real one lacks, so this one's may not be real.", "This is the lowest state found from eight collinear starts. With the two compared states relaxed and with the full k-points, this state lies 2.6 meV per Nb below the state without moments."]}}